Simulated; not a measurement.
{"formula": "CsPtO2", "space_group": "Cmcm", "property": "band gap and magnetic moments under pressure", "method": {"name": "r²SCAN+rVV10, from cells of slightly less and more volume with the shape and atoms relaxed, at 0 K", "program": "dft", "known_error": "In our tests of r²SCAN on nine mostly stiff crystals without moments, the gap's dE/d ln V was on average 1.0 eV from the measured one and its dE/dP 7 meV per GPa, though a soft crystal's error per GPa can be many times that, and those tests say nothing of a magnet's slopes."}, "notes": ["The slopes leave out spin–orbit coupling, which can change them.", "The remaining notes are on the crystal's structure and ground state.", "r²SCAN+rVV10 can choose the wrong magnetic order, or give one to a crystal that really has none."], "caution": "Some of these results are doubtful; see the notes after them.", "values": {"gap_slope_with_pressure_meV_per_GPa": -5.0, "gap_slope_with_log_volume_eV": 0.11, "least_direct_gap_slope_with_log_volume_eV": 0.15, "log_moment_slope_with_log_volume": 0.14, "hydrostatic_bulk_modulus_GPa": 21.1}, "structure": {"cell": {"a": 5.104, "b": 12.312, "c": 6.063}, "sites": [["Cs", "4c", 0, 0.1915, 0.25], ["Pt", "4c", 0, 0.4971, 0.25], ["O", "8f", 0, 0.3982, 0.5056]], "relaxed_in": "r²SCAN+rVV10", "starting_structure": "a calculated one from the Alexandria database"}, "ground_state": {"method": "r²SCAN+rVV10", "program": "dft", "energy_above_hull_meV_per_atom": 42, "band_gap_eV": 0.63, "band_gap_with_spin_orbit_eV": 0.55, "magnetic_order": "antiferromagnetic"}, "notes_on_the_results": {"notes": ["With 2% less and more volume (steps of 0.02 in ln V), and the shape and atoms relaxed, in the same magnetic order, the pressure changes by +0.42 and −0.42 GPa, which is a bulk modulus of 21.1 GPa. Each 1% of volume changes a by 1.13%, b by −0.16% and c by 0.03%.", "The r²SCAN+rVV10 gap changes by −2 meV when squeezed and by +2 meV when stretched, so dE/d ln V is 0.11 eV and dE/dP is −5.0 meV per GPa.", "The least direct gap changes by −4 meV when squeezed and by +2 meV when stretched, so its dE/d ln V is 0.15 eV and its dE/dP is −7.1 meV per GPa.", "The integral of the spin density's size, which is 0.21 μB per atom, changes by −0.31% when squeezed and by +0.25% when stretched, so d ln m/d ln V is 0.14.", "A slope of under 1 eV in the volume is within the method's error, so even its sign is unsure.", "The remaining notes are on the crystal's structure and ground state.", "In its magnetic order, a distortion strains the crystal by up to 0.7% and shifts atoms by up to 0.01 Å, which is averaged out in the structure that is given.", "Where a spin is spread over several atoms, as here, the gap in r²SCAN+rVV10 was typically about half of HSE06's in our tests."]}, "run_times": {"this_property": ["r²SCAN+rVV10 relaxation in a fixed cell, 11 runs (16 atoms, 120 k-points, spin-polarised): from 25 s (2 steps) to 2.0 min (5 steps) on 16 vCPUs (Intel Xeon), summing to 11 min.", "r²SCAN+rVV10 single point with band energies, 3 runs (16 atoms, 120 k-points, bands at 80 k-points, spin-polarised): 28 to 49 s each on 16 vCPUs, summing to 1.9 min.", "Together these used 3.4 vCPU-hours."]}}